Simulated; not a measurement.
{"formula": "Ac(SeO4)Cl", "space_group": "C2/m", "property": "relaxed structure and formation energy", "method": {"name": "r²SCAN", "program": "dft", "known_error": "On oxides and halides in our tests, it missed measured formation enthalpies by 0.07 eV per atom and volumes by 1% on average."}, "notes": ["A learned potential took the relaxation's first steps, and DFT finished it. No distortion of lower symmetry was looked for, except any that an order of spins or orbitals brings, so the crystal may be unstable against one.", "The values with spin–orbit coupling rest on a further run, with no atom moved. All the others leave it out.", "The hull is built from a list of measured and predicted phases of these elements, in the same method. Most of those were relaxed by a learned potential and then loosely by DFT, which in a few left the potential's cell as it was.", "A label such as O1 counts that element's sites, in the structure's order.", "The formation energy is relative to fcc Ac, trigonal Se, Cl₂ molecules and O₂ molecules.", "Our list of phases has no other structure of this formula, so none was compared.", "Actinium has no stable isotope, so this crystal is radioactive.", "The gap in r²SCAN is typically 20 to 30% too narrow, by our tests."], "structure": {"cell": {"a": 10.514, "b": 7.601, "c": 7.052, "beta": 103.82}, "sites": [["Ac", "4i", 0.2271, 0, 0.1467], ["Se", "4i", 0.3653, 0, 0.7416], ["Cl", "4i", 0.0294, 0, 0.7661], ["O", "4i", 0.2857, 0, 0.5139], ["O", "4i", 0.4777, 0, 0.237], ["O", "8j", 0.1799, 0.3305, 0.1404]], "relaxed_in": "r²SCAN", "before_relaxation": {"source": "a calculated one from the Alexandria database", "space_group": "C2/m", "cell": {"a": 10.591, "b": 7.678, "c": 7.118, "beta": 104.08}, "sites": [["Ac", "4i", 0.226, 0, 0.1439], ["Se", "4i", 0.3639, 0, 0.7392], ["Cl", "4i", 0.0267, 0, 0.7691], ["O", "4i", 0.2842, 0, 0.5087], ["O", "4i", 0.4774, 0, 0.2367], ["O", "8j", 0.1832, 0.3297, 0.1424]]}}, "values": {"formation_energy_eV_per_atom": -1.983, "energy_above_hull_meV_per_atom": 4, "cohesive_energy_eV_per_atom": 4.66, "band_gap_eV": 3.97, "gap_is_direct": true, "least_direct_gap_eV": 3.97, "density_g_per_cm3": 4.92, "volume_Å3_per_atom": 19.54, "magnetic_order": "none", "formation_energy_with_spin_orbit_eV_per_atom": -1.979, "band_gap_with_spin_orbit_eV": 3.96, "least_direct_gap_with_spin_orbit_eV": 3.96, "dimensions_of_bonding": 3, "is_polar": false, "nearest_neighbours_Å": {"Se–O": 1.62, "Ac–O": 2.51, "Ac–Cl": 2.91}, "neighbours": {"Ac": "6 O (1 at 2.51, 3 at 2.56 and 2 at 2.77 Å) and 2 Cl at 2.91 and 2.98 Å", "Se": "4 O (2 at 1.62 and 2 at 1.66 Å) [SeO₄ tetrahedron, angles 102 to 111°]", "Cl": "2 Ac at 2.91 and 2.98 Å (107° apart)", "O1": "1 Se at 1.62 Å and 1 Ac at 2.51 Å", "O2": "1 Se at 1.62 Å and 1 Ac at 2.56 Å", "O3": "1 Se at 1.66 Å and 2 Ac at 2.56 and 2.77 Å"}, "lowest_mixture_of_other_formulas": [{"formula": "Ac2(SeO4)3", "space_group": "C2/c", "share_of_atoms": 0.809, "formation_energy_eV_per_atom": -1.775, "structure_is_by_analogy": true}, {"formula": "AcCl3", "space_group": "P6_3/m", "share_of_atoms": 0.191, "formation_energy_eV_per_atom": -2.89, "structure_is_from": "the Materials Project"}], "energy_above_that_mixture_meV_per_atom": 4}, "notes_on_the_results": {"notes": ["Through its 2 Cl and 6 O, Ac shares edges with 3 Ac and 1 Se, and corners with 4 Se. Through its 4 O, Se shares an edge with 1 Ac, and corners with 4 Ac.", "The relaxed crystal is itself among the listed phases, one from Alexandria.", "No moments survive from a start with parallel spins.", "The band gap is direct, at Γ."]}, "run_times": {"relaxation_and_ground_state": ["The learned potential PET-MAD, first guess at the structure, which DFT may not use (14 atoms): 17 s on 4 vCPUs (AMD EPYC).", "r²SCAN single point, 3 runs (14 atoms): from 11 s (24 k-points) to 62 s (45 k-points, spin-polarised) on 4 vCPUs (Intel Xeon), summing to 1.9 min.", "r²SCAN relaxation (14 atoms, 45 k-points, 8 steps): 20 s on 16 vCPUs (AMD EPYC).", "r²SCAN single point with band energies (14 atoms, 45 k-points, bands at 77 k-points): 15 s on 16 vCPUs (Intel Xeon).", "r²SCAN single point with band energies (14 atoms, 45 k-points, bands at 5 k-points): 38 s on 4 vCPUs (Intel Xeon).", "r²SCAN+SOC single point with band energies (14 atoms, 24 k-points, bands at 10 k-points): 45 s on 16 vCPUs (Intel Xeon).", "Together these used 33 vCPU-minutes."]}}